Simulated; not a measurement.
{"formula": "MgZr5", "space_group": "Cm", "property": "orbital make-up of the electronic states", "method": {"name": "r²SCAN, with Löwdin's projections of the states", "program": "our DFT code", "known_error": "In our tests on 61 crystals, our DFT code and VASP agreed within 0.05 eV on a centre and 1 point on a share nine times in ten, but another choice of orbitals often changes a share by 10 to 60% of itself, and typically moves a centre by 0.1 eV, or by 0.3 for an early metal's d and 0.7 for a metal's p."}, "notes": ["Our DFT code projects the states on free atoms' orbitals, made orthogonal by Löwdin's method, and our own script averages over energy, so counts and shares are approximate.", "A shell's centre is the mean energy of the middle 80% of its filled states, over all its element's atoms, and its marks are the means around their 10% and 90% points. Its count includes its share of the bonds, so a formally empty shell has one too.", "Energies are from the Fermi level, and states are counted down to −17 eV. A shell may have gaps between its marks, so its centre is a mean and needn't be a level. Weight in a distant band can pull a mark far out, and the centre too.", "Densities of states are of both spins, and are converged to about 5%, except beside narrow peaks and in dips. Those at the Fermi level are averaged over about 0.1 eV, so beside a steep edge they take in its tail.", "The rest of the states lies in shells that aren't named, such as most elements' outer s, or in no orbital, as between the atoms. Most metals' empty p shells aren't projected on, so their neighbours' counts and shares take in part of that weight."], "values": {"filled_shells": {"Zr 4d": {"electrons_per_atom": 3.2, "centre_eV": -1.39, "lower_mark_eV": -2.7, "upper_mark_eV": -0.3}}, "states_at_the_fermi_level_per_eV_per_atom": 0.97, "mean_states_per_eV_per_atom_in_ranges_from_the_fermi_level": {"−1.5 to 0 eV": 1.13, "−0.3 to 0 eV": 1.01, "0 to 0.3 eV": 0.91, "0 to 1.5 eV": 1.21}, "shares_at_the_fermi_level_percent": {"Zr 4d": 82, "the rest": 18}, "states_at_the_fermi_level_per_eV_per_atom_of_its_element": {"Zr 4d": 0.95}}, "structure": {"cell": {"a": 11.795, "b": 3.183, "c": 7.625, "beta": 104.17}, "sites": [["Mg", "2a", 0, 0, 0], ["Zr", "2a", 0.0636, 0, 0.6158], ["Zr", "2a", 0.3376, 0, 0.6802], ["Zr", "2a", 0.3972, 0, 0.2905], ["Zr", "2a", 0.678, 0, 0.3379], ["Zr", "2a", 0.7248, 0, 0.9552]], "relaxed_in": "r²SCAN", "starting_structure": "a calculated one from the Alexandria database"}, "ground_state": {"method": "r²SCAN", "program": "our DFT code", "energy_above_hull_meV_per_atom": 52, "magnetic_order": "none"}, "notes_on_the_results": {"notes": ["Within 1.5 eV of the Fermi level the density of states, per eV and atom and averaged over about 0.1 eV, is highest (1.46) at +0.55 eV. Within 1.5 eV of the Fermi level it is lowest (0.85) at −0.10 eV."]}, "run_times": {"this_property": ["Our DFT code, r²SCAN single point with density of states (6 atoms, 720 k-points, 3,969-point k-mesh for the density of states): 82 s on 16 vCPUs (AMD EPYC)."]}}